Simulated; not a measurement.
{"formula": "Hf4Co2In4Sn", "space_group": "P2/m", "property": "altermagnetism and spin splitting", "method": {"name": "r²SCAN", "program": "dft", "known_error": "Its classing of a given order agreed with a second analysis for all 137 antiferromagnets in our tests, so it is as sure as the calculated order and structure."}, "notes": ["In the calculated order, spins are opposed in all of the Co–Co pairs at 2.62 Å and in none at 3.22 Å. The real crystal's pattern can be another.", "The values leave out spin–orbit coupling.", "The remaining notes are on the crystal's structure and ground state.", "r²SCAN puts the magnetic metals Cr, Fe and Co too low in energy beside many of their compounds, so one that has been made can seem unstable, most of all where that element is among its competing phases.", "r²SCAN can give a metal moments that are too large, or that the real one lacks, and can choose the wrong order."], "structure": {"cell": {"a": 7.439, "b": 3.221, "c": 9.156, "beta": 95.12}, "sites": [["Hf", "2m", 0.3099, 0, 0.1527], ["Hf", "2m", 0.3008, 0, 0.5607], ["Co", "2n", 0.423, 0.5, 0.3658], ["In", "2n", 0.0379, 0.5, 0.3351], ["In", "2n", 0.3465, 0.5, 0.856], ["Sn", "1b", 0, 0.5, 0]], "relaxed_in": "r²SCAN", "starting_structure": "a calculated one, made by putting other elements into a structure from the Materials Project or the Crystallography Open Database and relaxing it with the learned potential PET-OMat"}, "values": {"is_altermagnet": false, "largest_spin_moment_within_a_sphere_μB": 1.05}, "ground_state": {"method": "r²SCAN", "program": "dft", "energy_above_hull_meV_per_atom": 15, "magnetic_order": "antiferromagnetic"}, "notes_on_the_results": {"notes": ["It isn't an altermagnet, since an inversion takes one spin's atoms to the other's, which makes the two spins' bands the same at every k-point. None of the orders that were searched is one."]}}